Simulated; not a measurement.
{"formula": "LaC", "space_group": "C2/m", "property": "one free layer's structure and bands, and the energy to peel it off the crystal", "method": {"name": "r²SCAN+rVV10", "program": "dft", "known_error": "Layers with moments or a Hubbard U are all but untested against measurement, and in our tests of r²SCAN+rVV10 on others its exfoliation energies lay within the wide scatter of measurements for three crystals and 35% under the one measurement for a fourth, and of gapless layers only graphene has been compared, whose work function it put 0.3 eV too low."}, "notes": ["Those differ slightly, which adds to the error of any difference between the runs, and can by itself fail a check.", "The layer's values leave out spin–orbit coupling.", "r²SCAN can give a metal moments that the real one lacks, so the layer's may be false, and so may the bands that it has with them.", "The layer was relaxed with about 14 Å of vacuum between its images, keeping its symmetry, and wasn't tested for distortions or unstable vibrations. Its cell is converged to about 0.3% by its stress, with any steps made between relaxations in fixed cells.", "The space group and the ground state are the bulk crystal's, as are the sizes of the errors in the later notes, though their warnings about the method hold for the layer too."], "caution": "Some of these results are doubtful; see the notes after them.", "structure": {"free_layer": {"layer_group_in_its_standard_setting": "c2/m11", "cell": {"a": 3.772, "b": 4.346, "gamma": 115.72}, "columns": ["element", "x", "y", "height_Å"], "atoms": [["La", 0.3561, 0.7123, -1.395], ["La", 0.6439, 0.2877, 1.395], ["C", 0.0767, 0.1534, -0.334], ["C", 0.9233, 0.8466, 0.334]], "relaxed_in": "r²SCAN+rVV10"}, "bulk_crystal": {"cell": {"a": 7.831, "b": 3.772, "c": 6.733, "beta": 94.69}, "sites": [["La", "4i", 0.1302, 0, 0.2829], ["C", "4i", 0.4206, 0, 0.4532]], "relaxed_in": "r²SCAN+rVV10", "starting_structure": "a calculated one from the Alexandria database"}}, "values": {"exfoliation_energy_meV_per_Å2": 66.0, "exfoliation_energy_meV_per_atom": 244, "layer_band_gap_eV": 0.0, "layer_states_at_fermi_level_per_eV_per_atom": 0.5, "layer_work_function_eV": 3.19, "layer_magnetic_order": "ferromagnetic", "layer_net_moment_μB_per_formula_unit": 0.55, "layer_thickness_between_outermost_nuclei_Å": 2.79, "layer_strain_when_freed_percent": 0.0, "layer_spacing_in_the_crystal_Å": 6.71, "shortest_contact_between_layers_Å": 4.17}, "ground_state": {"method": "r²SCAN+rVV10", "program": "dft", "energy_above_hull_meV_per_atom": 7, "magnetic_order": "none"}, "notes_on_the_results": {"notes": ["Unlike the crystal, the free layer has moments, from a start with parallel spins, which alone was tried.", "The shortest contact between the crystal's layers is La–La, which may be partly a chemical bond, unlike those in the van der Waals crystals of our tests.", "The remaining notes are on the crystal's structure and ground state.", "The crystal's relaxation began in space group P-1 with 4 atoms in the primitive cell, and ended within 0.03 Å of the higher symmetry of space group C2/m."]}, "run_times": {"this_property": ["r²SCAN+rVV10 single point, 6 runs (4 atoms, 2,250 k-points): 17 to 20 s each on 16 vCPUs (AMD EPYC), summing to 1.8 min.", "r²SCAN+rVV10 single point, 4 runs (4 atoms, 225 k-points, cell with vacuum): from 14 s to 64 s (spin-polarised) on 16 vCPUs (AMD EPYC), summing to 2.8 min.", "r²SCAN+rVV10 relaxation in a fixed cell, 3 runs (4 atoms, 225 k-points, spin-polarised, cell with vacuum): from 67 s (3 steps) to 2.1 min (6 steps) on 16 vCPUs (AMD EPYC), summing to 5.1 min.", "r²SCAN+rVV10 single point with band energies (4 atoms, 225 k-points, bands at 250 k-points, spin-polarised, cell with vacuum): 63 s on 16 vCPUs (AMD EPYC).", "Together these used 2.9 vCPU-hours."]}}